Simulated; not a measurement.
{"formula": "Cu3RuO6", "space_group": "R-3", "property": "relaxed structure and formation energy", "method": {"name": "r²SCAN+U (U = 3 eV on Cu)", "program": "dft", "known_error": "On oxides, oxysalts and halides of mono- and divalent Cu in our tests, each left out of the fit of its elements' energies, it missed measured formation enthalpies by 0.02 eV per atom on average. Its competing phases and elements may have used any of our builds. Put on one zero, their energies agreed within 0.13 meV per atom in nine of ten, but about one magnetic run in fifty ended in another state."}, "notes": ["A learned potential took the relaxation's first steps, and DFT finished it. No distortion of lower symmetry was looked for, except any that an order of spins or orbitals brings, so the crystal may be unstable against one.", "The hull is built from a list of measured and predicted phases of these elements, in the same method. Most of those were relaxed by a learned potential and then loosely by DFT, which in a few left the potential's cell as it was.", "The energies of the metals with a U, and of O₂, F₂ and Cl₂, each have a shift that is fitted to measured formation enthalpies.", "A label such as Ru1 counts that element's sites, in the structure's order.", "The formation energy is relative to Cu's fitted energy, hcp Ru and O₂'s fitted energy.", "Our list of phases has no other structure of this formula, so none was compared.", "The calculation leaves out spin–orbit coupling, which is strong on Ru, and can change or remove the moments, and with them the order and any gap.", "r²SCAN+U can choose the wrong magnetic order, or give one to a crystal that really has none."], "caution": "Some of these results are doubtful; see the notes after them.", "structure": {"cell": {"a": 8.759, "c": 9.282}, "sites": [["Cu", "18f", 0.0319, 0.2858, 0.2017], ["Ru", "3a", 0, 0, 0], ["Ru", "3b", 0, 0, 0.5], ["O", "18f", 0.0118, 0.8215, 0.61], ["O", "18f", 0.0196, 0.8334, 0.123]], "relaxed_in": "r²SCAN+U (U = 3 eV on Cu)", "before_relaxation": {"source": "a calculated one from the Alexandria database", "space_group": "R-3", "cell": {"a": 8.829, "c": 9.283}, "sites": [["Cu", "18f", 0.0314, 0.2903, 0.2024], ["Ru", "3a", 0, 0, 0], ["Ru", "3b", 0, 0, 0.5], ["O", "18f", 0.01, 0.8138, 0.6108], ["O", "18f", 0.0243, 0.8368, 0.1283]]}}, "values": {"formation_energy_eV_per_atom": -0.801, "energy_above_hull_meV_per_atom": 85, "band_gap_eV": 0.0, "states_at_fermi_level_per_eV_per_atom": 0.25, "unenhanced_sommerfeld_coefficient_mJ_per_K2_per_mol_of_atoms": 0.59, "density_g_per_cm3": 6.26, "volume_Å3_per_atom": 10.28, "magnetic_order": "ferrimagnetic", "kind_of_order_is_decided_in_this_method": true, "net_moment_μB_per_formula_unit": 1.0, "dimensions_of_bonding": 3, "is_polar": false, "nearest_neighbours_Å": {"Ru–O": 1.91, "Cu–O": 1.93}, "neighbours": {"Cu": "6 O (4 at 1.93 to 1.99 and 2 at 2.50 to 2.51 Å) [1 more O at 2.96 Å]", "Ru1": "6 O at 1.93 Å [RuO₆ octahedron]", "Ru2": "6 O at 1.91 Å [RuO₆ octahedron, angles 86 to 94°]", "O1": "1 Ru at 1.91 Å and 3 Cu (1 at 1.93, 1 at 1.99 and 1 at 2.51 Å)", "O2": "3 Cu (2 at 1.93 and 1 at 2.50 Å) and 1 Ru at 1.93 Å"}, "shortest_distances_of_other_pairs_Å": {"Cu–Ru": 3.02, "Cu–Cu": 3.1}, "lowest_mixture_of_other_formulas": [{"formula": "CuO", "space_group": "C2/c", "share_of_atoms": 0.6, "formation_energy_eV_per_atom": -0.813, "structure_is_from": "the Materials Project"}, {"formula": "Ru2O5", "space_group": "C2/c", "share_of_atoms": 0.35, "formation_energy_eV_per_atom": -1.136, "structure_is_from": "Alexandria"}, {"formula": "O2", "share_of_atoms": 0.05}], "energy_above_that_mixture_meV_per_atom": 85}, "notes_on_the_results": {"notes": ["The states at the Fermi level are averaged over about 0.1 eV. Its bands overlap so little that this average may be what gives it most of them, so they and the Sommerfeld coefficient are only rough.", "Through its 6 O, Cu shares edges with 4 Cu and 2 Ru, and corners with 4 Cu (Cu–O–Cu 113 to 137°) and 2 Ru. Through its 6 O, each Ru shares edges with 6 Cu, and corners with 6 Cu.", "Occupations of the d shells' natural orbitals, out of 1 for each spin, with U = 3 eV on Cu: Cu, majority 0.99 × 4, 0.97 and minority 0.99 × 3, 0.98, 0.39.", "The electrons with a U may settle in several states, and this is the lowest that a search found in this cell.", "It has no gap, as the valence and conduction bands overlap, by at least 0.08 eV.", "The crystal comes out as a metal with its U, which suits insulators: a U favours moments, and an order of charges or orbitals that would open a gap can be missed."]}, "run_times": {"relaxation_and_ground_state": ["The learned potential PET-MAD, first guess at the structure, which DFT may not use (20 atoms): 24 s on 4 vCPUs (AMD EPYC).", "r²SCAN+U single point, 29 runs: from 10 s (20 atoms, 32 k-points, spin-polarised, light settings) to 4.5 min (20 atoms, 432 k-points, spin-polarised) on 4 vCPUs, summing to 33 min.", "r²SCAN+U single point (20 atoms, 490 k-points, spin-polarised): 2.4 min on 16 vCPUs (AMD EPYC).", "r²SCAN+U search for the lowest filling of the orbitals (20 atoms, 3×3×3 k-mesh, spin-polarised, light settings): 86 s on 4 vCPUs (Intel Xeon 6975P-C).", "r²SCAN+U search for the lowest filling of the orbitals (20 atoms, 3×3×3 k-mesh, spin-polarised, light settings): 6 s on 16 vCPUs (AMD EPYC).", "r²SCAN+U relaxation, 2 runs (20 atoms, 196 k-points, spin-polarised): 49 s (12 steps) and 2.5 min (6 steps) on 16 vCPUs (AMD EPYC).", "r²SCAN+U relaxation (20 atoms, 196 k-points, spin-polarised, 7 steps): 77 s on 4 vCPUs (AMD EPYC 9R45).", "r²SCAN+U single point, 8 runs (spin-polarised, light settings): from 41 s to 6.4 min (both of those: 20 atoms, 108 k-points) on 4 vCPUs, summing to 27 min.", "r²SCAN+U single point (20 atoms, 108 k-points, spin-polarised, light settings): 1.8 min on 16 vCPUs (AMD EPYC).", "r²SCAN+U single point, with its SCF unconverged (20 atoms, 108 k-points, spin-polarised, light settings): 8.9 min on 4 vCPUs (Intel Xeon 6975P-C).", "r²SCAN+U single point with band energies, 2 runs (20 atoms, 540 k-points, spin-polarised): 4 s (bands at 38 k-points) and 4 s (bands at 200 k-points) on one H100 GPU.", "r²SCAN+U single point with band energies, 3 runs (20 atoms, 540 k-points, spin-polarised): from 68 s (bands at 15 k-points) to 2.0 min (bands at 22 k-points) on 4 vCPUs, summing to 5.1 min.", "Together these used 7.1 vCPU-hours and 9 s of an H100."]}}